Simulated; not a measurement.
{"formula": "InP0.756Sb0.244", "space_group": "F-43m", "property": "random alloy", "of": {"alloy": "InP1-xSbx", "x": 0.244}, "method": {"name": "r²SCAN+rVV10 on a special quasirandom cell of 90 atoms, at 0 K and without the entropy of mixing; the gap is HSE06's without spin–orbit coupling, self-consistent on one k-point, plus what a dense mesh adds in the end members, and with degenerate band edges averaged", "program": "The DFT code, and icet 4.0 for the arrangement", "known_error": "In our tests on 14 alloys of tetrahedral semiconductors, the gap (with spin–orbit coupling, where that was calculated) was on average 0.2 eV narrower than the measured one (mostly at low temperature); and outside the nitrides the bowing was on average 0.1 eV off, and usually too small."}, "notes": ["The distances are means over each shared site's 4 nearest atoms.", "Our list of phases has no other structure of this formula, so none was compared."], "structure": {"cell": {"a": 6.035}, "sites": [["In", "4a", 0, 0, 0], [{"P": 0.756, "Sb": 0.244}, "4c", 0.25, 0.25, 0.25]], "relaxed_in": "r²SCAN+rVV10", "starting_structure": "one between the relaxed InP and InSb, both begun in the structure of InP, which is a measured one from the Crystallography Open Database"}, "values": {"band_gap_eV": 0.92, "band_gap_with_spin_orbit_eV": 0.82, "gap_type": "direct", "valence_top_at": "Γ", "conduction_bottom_at": "Γ", "bowing_at_this_x_eV": 1.31, "bowing_with_spin_orbit_eV": 1.43, "end_members_gaps_in_this_structure_eV": {"InP": 1.42, "InSb": 0.37}, "mixing_energy_meV_per_atom": 28.8, "interaction_parameter_eV_per_shared_site": 0.312, "formation_energy_eV_per_atom": -0.287, "density_g_per_cm3": 5.08, "volume_Å3_per_atom": 27.48, "volume_above_vegards_law_percent": -0.3, "mean_nearest_neighbour_distances_Å": {"In–P": 2.57, "In–Sb": 2.77}}, "ground_state": {"method": "r²SCAN+rVV10", "program": "dft", "energy_above_hull_meV_per_atom": 29}, "notes_on_the_results": {"notes": ["The gap with spin–orbit coupling is HSE06's, less the 0.10 eV that the coupling takes from r²SCAN+rVV10's gap in this cell.", "The structure is the supercell's average, in InP's symmetry, and the atoms lie up to 0.31 Å from its sites. A learned potential took the relaxation's first steps, and DFT finished it.", "The formation energy is relative to fcc In, black P (measured enthalpies start from red P or else from white P, which lies higher) and rhombohedral Sb."]}, "run_times": {"this_property": ["r²SCAN+rVV10 single point, 8 runs (2 atoms): from 2 s (9×9×9 k-mesh) to 20 s (360 k-points) on 4 vCPUs, summing to 50 s.", "r²SCAN+rVV10 relaxation, 2 runs (2 atoms, 4 steps): 5 s (6×6×6 k-mesh) and 20 s (11×11×11 k-mesh) on 4 vCPUs.", "r²SCAN+rVV10 relaxation (90 atoms, 2×2×2 k-mesh, 4 steps): 7.7 min on 16 vCPUs (AMD EPYC).", "r²SCAN+rVV10 single point with band energies, 7 runs (2 atoms): from 2 s (6×6×6 k-mesh, bands at 45 k-points) to 9 s (45 k-points, bands at 3 k-points) on 4 vCPUs, summing to 31 s.", "r²SCAN+rVV10 single point with band energies (90 atoms, 1 k-point, bands at 5 k-points): 2.7 min on 16 vCPUs (AMD EPYC).", "The learned potential PET-MAD, first guess at the structure, which DFT may not use (2 atoms): 13 s on 4 vCPUs (AMD EPYC).", "The learned potential PET-MAD, relaxations of the shaken end members, with the choice of their supercell (90 atoms): 76 s on 4 vCPUs (AMD EPYC).", "HSE06 single point with band energies, 4 runs (2 atoms, bands at 3 k-points): from 11 s (7×7×7 k-mesh) to 64 s (45 k-points) on 16 vCPUs, summing to 1.8 min.", "icet and the learned potential PET-MAD, search for a special quasirandom structure, and its relaxation to start DFT from (90 atoms): 60 s on 4 vCPUs (AMD EPYC).", "r²SCAN+rVV10+SOC single point with band energies, 2 runs (2 atoms, 45 k-points, bands at 3 k-points): 5 to 26 s each on 4 vCPUs.", "r²SCAN+rVV10+SOC single point with band energies (90 atoms, 1 k-point, bands at 1 k-point): 16 min on 32 vCPUs (Intel Xeon).", "HSE06 single point with unfolded bands (90 atoms, 1 k-point, bands at 2 k-points): 23 min on 32 vCPUs (Intel Xeon).", "Together these used 25 vCPU-hours.", "Its runs, timed or not, include those on its pure end members."]}}